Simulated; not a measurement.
{"formula": "MoRu3", "space_group": "P-6m2", "property": "plasma frequency and Fermi velocity", "method": {"name": "r²SCAN", "program": "The DFT code and BoltzTraP2 26.3.1", "known_error": "In our tests on 28 metals, its plasma frequencies missed the measured ones by 13% in the median and were mostly too high, most of all in the magnets Fe and FeSn, at 1.7 and 2.6 times the measured."}, "notes": ["BoltzTraP2 interpolated the bands from 648 irreducible k-points. The sums over the Fermi surface are at 300 K, without spin–orbit coupling. The plasma frequency is Drude's, unscreened. All electrons are taken to have one mean free path λ, which isn't calculated. Correlations that make electrons heavier are left out."], "caution": "The crystal's structure or ground state is in some doubt; see the notes after the results.", "structure": {"cell": {"a": 2.729, "c": 8.698}, "sites": [["Mo", "1a", 0, 0, 0], ["Ru", "1b", 0, 0, 0.5], ["Ru", "2h", "1/3", "2/3", 0.2559]], "relaxed_in": "r²SCAN", "starting_structure": "an ordered model of a disordered alloy, made by putting other elements into a structure from the Materials Project or the Crystallography Open Database and relaxing it with the learned potential PET-OMat"}, "values": {"plasma_frequency_eV": 7.03, "rms_fermi_velocity_1e5_m_per_s": 5.22, "resistivity_times_mean_free_path_1e-16_ohm_m2": 5.64, "lowest_plasma_frequency_eV": 6.34, "highest_plasma_frequency_eV": 7.35, "resistivity_times_mean_free_path_along_best_axis_1e-16_ohm_m2": 5.18, "resistivity_times_mean_free_path_along_worst_axis_1e-16_ohm_m2": 6.85}, "ground_state": {"method": "r²SCAN", "program": "dft", "energy_above_hull_meV_per_atom": 108, "magnetic_order": "none"}, "notes_on_the_results": {"notes": ["The plasma frequency is 7.35 eV in the ab plane and 6.34 along c, with a root mean square of 7.03.", "The resistivity times λ is 5.18 × 10⁻¹⁶ Ω m² in the ab plane and 6.85 along c, with a harmonic mean of 5.64.", "The remaining notes are on the crystal's structure and ground state.", "The crystal lies 108 meV per atom above another structure of this formula, one from the Materials Project in space group P6_3/mmc."]}, "run_times": {"this_property": ["r²SCAN single point with band energies, 5 runs (4 atoms, 980 k-points): from 9 s (bands at 132 k-points) to 15 s (bands at 648 k-points) on 4 vCPUs (AMD EPYC), summing to 59 s.", "BoltzTraP2, band interpolation and Boltzmann transport, 3 runs (4 atoms, 9 bands): from 16 s (132 irreducible k-points) to 23 s (648 irreducible k-points) on 4 vCPUs (AMD EPYC), summing to 55 s.", "Together these used 7.6 vCPU-minutes."]}}